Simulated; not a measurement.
{"formula": "Y2ZnGe3", "space_group": "Pnma", "property": "relaxed structure and formation energy", "method": {"name": "r²SCAN", "program": "dft", "known_error": "On alloys and other crystals with few anions or none in our tests, it missed measured formation enthalpies by 0.05 eV per atom and volumes by 1.5% on average. Its competing phases and elements may have used any of our builds. Put on one zero, their energies agreed within 0.13 meV per atom in nine of ten, but about one magnetic run in fifty ended in another state."}, "notes": ["A learned potential took the relaxation's first steps, and DFT finished it. No distortion of lower symmetry was looked for, except any that an order of spins or orbitals brings, so the crystal may be unstable against one.", "The hull is built from a list of measured and predicted phases of these elements, in the same method. Most of those were relaxed by a learned potential and then loosely by DFT, which in a few left the potential's cell as it was.", "In our tests the cohesive energies of 22 transition metals missed by 0.4 eV per atom on average, and a compound carries its elements' errors in proportion.", "The states at the Fermi level are averaged over about 0.1 eV.", "A label such as Y1 counts that element's sites, in the structure's order.", "The formation energy is relative to hcp Y (ferromagnetic in r²SCAN, unlike the real metal; the moments lower that metal by about 40 meV per Y atom), hcp Zn and diamond Ge.", "Our list of phases has no other structure of this formula, so none was compared."], "values": {"formation_energy_eV_per_atom": -0.729, "energy_above_hull_meV_per_atom": 4, "cohesive_energy_eV_per_atom": 4.29, "band_gap_eV": 0.0, "states_at_fermi_level_per_eV_per_atom": 0.17, "unenhanced_sommerfeld_coefficient_mJ_per_K2_per_mol_of_atoms": 0.4, "density_g_per_cm3": 6.09, "volume_Å3_per_atom": 20.94, "magnetic_order": "none", "dimensions_of_bonding": 3, "is_polar": false, "nearest_neighbours_Å": {"Ge–Ge": 2.51, "Zn–Ge": 2.53, "Y–Ge": 2.96}, "neighbours": {"Y1": "7 Ge (4 at 2.99, 1 at 3.00 and 2 at 3.11 Å) and 3 Zn (1 at 3.11 and 2 at 3.27 Å)", "Y2": "9 Ge at 2.96 to 3.23 Å and 2 Zn at 3.42 Å", "Zn": "4 Ge (3 at 2.53 and 1 at 2.64 Å), 2 Zn at 3.06 Å and 5 Y (1 at 3.11, 2 at 3.27 and 2 at 3.42 Å)", "Ge1": "2 Ge at 2.51 Å (108° apart) and 6 Y (2 at 2.96, 2 at 2.99 and 2 at 3.23 Å)", "Ge2": "2 Ge at 2.51 Å, 1 Zn at 2.53 Å and 6 Y (2 at 3.00, 2 at 3.11 and 2 at 3.17 Å)", "Ge3": "3 Zn (2 at 2.53 and 1 at 2.64 Å) and 4 Y (1 at 2.97, 2 at 2.99 and 1 at 3.00 Å)"}, "shortest_distances_of_other_pairs_Å": {"Y–Y": 3.81}, "lowest_mixture_of_other_formulas": [{"formula": "Y2Ge3", "space_group": "Fmmm", "share_of_atoms": 0.5, "formation_energy_eV_per_atom": -0.826, "structure_is_from": "our own calculations"}, {"formula": "Y4Zn5Ge6", "space_group": "Cmc2_1", "share_of_atoms": 0.5, "formation_energy_eV_per_atom": -0.639, "structure_is_from": "the Materials Project"}], "energy_above_that_mixture_meV_per_atom": 4}, "structure": {"cell": {"a": 6.725, "b": 4.18, "c": 17.881}, "sites": [["Y", "4c", 0.1804, 0.25, 0.0814], ["Y", "4c", 0.1979, 0.25, 0.2999], ["Zn", "4c", 0.45, 0.25, 0.9404], ["Ge", "4c", -0.0069, 0.25, 0.8179], ["Ge", "4c", 0.1197, 0.25, 0.686], ["Ge", "4c", 0.2509, 0.25, 0.4648]], "relaxed_in": "r²SCAN", "before_relaxation": {"source": "a calculated one from the Alexandria database", "space_group": "Pnma", "cell": {"a": 6.729, "b": 4.216, "c": 17.919}, "sites": [["Y", "4c", 0.1868, 0.25, 0.0829], ["Y", "4c", 0.1918, 0.25, 0.2984], ["Zn", "4c", 0.4487, 0.25, 0.9392], ["Ge", "4c", 0.0035, 0.25, 0.8228], ["Ge", "4c", 0.1241, 0.25, 0.6876], ["Ge", "4c", 0.2548, 0.25, 0.4646]]}}, "notes_on_the_results": {"notes": ["The relaxed crystal is itself among the listed phases, one from Alexandria.", "No lower state came from starting with parallel spins."]}, "run_times": {"relaxation_and_ground_state": ["The learned potential PET-MAD, first guess at the structure, which DFT may not use (24 atoms): 16 s on 4 vCPUs (AMD EPYC).", "r²SCAN single point, 2 runs (24 atoms): 46 s (60 k-points, light settings) and 64 s (20 k-points, spin-polarised) on 4 vCPUs (Intel Xeon).", "r²SCAN single point, 3 runs (24 atoms): from 26 s to 48 s (both of those: 60 k-points, spin-polarised, light settings) on 16 vCPUs (Intel Xeon), summing to 1.8 min.", "r²SCAN relaxation (24 atoms, 100 k-points, 6 steps): 32 s on 16 vCPUs (Intel Xeon).", "r²SCAN single point with band energies (24 atoms, 100 k-points, bands at 120 k-points): 63 s on 16 vCPUs (Intel Xeon).", "Together these used 63 vCPU-minutes."]}}